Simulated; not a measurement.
{"formula": "CaInPuBr6", "space_group": "P-31c", "property": "electric field gradients and quadrupole couplings", "method": {"name": "r²SCAN+U (U = 1 eV on Pu)", "program": "dft", "known_error": "In our tests on 74 crystals, none a known magnet or with a U, 83 quadrupole couplings lay typically 10% from the measured ones, but small ones can be far off, and in four salts with nearly degenerate d orbitals Fe's Mössbauer splittings were mostly 1.6 to 3 times too large."}, "notes": ["The gradients are for atoms at rest. Vzz is the tensor's principal value of largest size. A coupling is the size of eQVzz/h, for the isotope's tabulated quadrupole moment Q (Stone, IAEA, INDC(NDS)-0833, 2021).", "Spin–orbit coupling is left out, which can move the gradients at and beside In and Pu. In our tests it moved some heavy elements' by next to nothing, and Bi's in Bi₂Se₃ by over half.", "The remaining notes are on the crystal's structure and ground state.", "r²SCAN+U can choose the wrong magnetic order, or give one to a crystal that really has none."], "caution": "Some of these results are doubtful; see the notes after them.", "structure": {"cell": {"a": 7.512, "c": 13.933}, "sites": [["Ca", "2c", "1/3", "2/3", 0.25], ["In", "2b", 0, 0, 0], ["Pu", "2d", "2/3", "1/3", 0.25], ["Br", "12i", 0.0007, 0.3658, 0.6328]], "relaxed_in": "r²SCAN+U (U = 1 eV on Pu)", "starting_structure": "a calculated one from the Alexandria database"}, "values": {"sites": {"Ca": {"Vzz_1e21_V_per_m2": 0.21, "asymmetry": 0.43, "isotope": "43Ca", "quadrupole_coupling_size_MHz": 0.207, "highest_NQR_line_MHz": 0.043}, "In": {"Vzz_1e21_V_per_m2": 0.198, "asymmetry": 0.85, "isotope": "115In", "quadrupole_coupling_size_MHz": 3.7, "highest_NQR_line_MHz": 0.579}, "Pu": {"Vzz_1e21_V_per_m2": null}, "Br": {"Vzz_1e21_V_per_m2": -9.44, "asymmetry": 0.62, "isotope": "79Br", "quadrupole_coupling_size_MHz": 70.4, "highest_NQR_line_MHz": 37.4}}}, "ground_state": {"method": "r²SCAN+U", "program": "dft", "energy_above_hull_meV_per_atom": 9, "magnetic_order": "ferromagnetic", "kind_of_order_is_decided_in_this_method": false}, "notes_on_the_results": {"notes": ["In 10²¹ V/m², Vzz comes out as +7.44 (asymmetry 0.29) at Pu. That isn't given as a value, since the f shell may be partly filled, and this calculation can't be relied on for which of its orbitals are filled.", "By Löwdin's projections, Br's p orbital along the axis of Vzz holds 1.86 electrons, and the two across it 1.77 each on average. These counts move charge from anions to cations, so they compare only between sites with like neighbours, and to about 0.03 electron. In our tests an imbalance of under 0.2 electron followed the gradient poorly.", "The gradients are those of the magnetic state, whose order, uneven filling of the orbitals or slight distortion can give a site a gradient or an asymmetry that the structure's symmetry forbids. Where it makes a site's atoms differ, the largest is given. Vzz runs from −9.44 to −8.36 at Br. An NQR line leaves out the hyperfine field of that order, which would split it.", "Where the asymmetry is near 1, Vzz's sign and axis say little.", "The remaining notes are on the crystal's structure and ground state.", "The ground state's moments on plutonium are the spins alone, without the orbital moments that spin–orbit coupling brings. The real moments on plutonium, and their order, may be quite different, or they may vanish.", "The magnetic order is undecided, since the lowest states are too close to rank with confidence. The spins lie 7.5 Å or more apart and hardly couple, so they would be paramagnetic at all but the lowest temperatures.", "An order of the f orbitals strains the crystal by up to 0.3% and shifts atoms by up to 0.02 Å, which is averaged out in the structure that is given.", "The electrons with a U may settle in several states, and this is the lowest that a search found in this cell."]}, "run_times": {"this_property": ["r²SCAN+U single point with electric field gradients (18 atoms, 60 k-points, spin-polarised): 74 s on 16 vCPUs (Intel Xeon).", "r²SCAN+U single point (18 atoms, 60 k-points, spin-polarised): 1.9 min on 16 vCPUs (Intel Xeon).", "Together these used 51 vCPU-minutes."]}}